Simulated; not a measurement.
{"formula": "CaZrBi", "space_group": "P4/nmm", "property": "Bader charges", "method": {"name": "r²SCAN+rVV10, with Bader's analysis of the density", "program": "our DFT code", "known_error": "In our tests on over 100 crystals, our DFT code's and VASP's mean charges of an element differed by 0.01 e in the median, and by about 0.3 e at most, in perchlorates, where our DFT code's match a calculation with all the electrons."}, "notes": ["A Bader charge is not an oxidation state: in a salt it's usually smaller, and in an alloy it also counts how the atoms share the space.", "Our own script averages the atoms' charges, and gives any maximum of the density on a bond between two like atoms of a non-metal or metalloid to those atoms.", "Electrons between the atoms, as in an electride, count as an atom's unless the density has a maximum there.", "The values leave out spin–orbit coupling."], "structure": {"origin_choice": 2, "cell": {"a": 4.428, "c": 8.427}, "sites": [["Ca", "2c", 0.25, 0.25, 0.3409], ["Zr", "2a", 0.75, 0.25, 0], ["Bi", "2c", 0.25, 0.25, 0.7366]], "relaxed_in": "r²SCAN+rVV10", "starting_structure": "a calculated one from the Open Quantum Materials Database"}, "values": {"mean_charges_e": {"Ca": 1.34, "Zr": 0.49, "Bi": -1.83}, "mean_basin_volumes_Å3": {"Ca": 15.2, "Zr": 22.6, "Bi": 44.7}}, "ground_state": {"method": "r²SCAN+rVV10", "program": "our DFT code", "energy_above_hull_meV_per_atom": 10, "magnetic_order": "none"}, "run_times": {"this_property": ["Our DFT code, r²SCAN+rVV10 single point with Bader charges (6 atoms, 512 k-points, spin-polarised): 63 s on 4 vCPUs (AMD EPYC)."]}}